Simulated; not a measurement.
{"formula": "La2Cu", "space_group": "Cmcm", "property": "optical response and colour of a metal", "method": {"name": "r²SCAN", "program": "dft", "known_error": "In our tests on 21 metals, its reflectance near 633 nm missed the measured one by 4 percentage points in the median, but by 19 to 28 in copper, TiN and AuAl₂, and in an earlier test by 38 in VN."}, "notes": ["The spectrum is that of independent particles, without local fields or spin–orbit coupling. The free electrons' damping isn't calculated, but taken as 0.1 eV. The transitions between bands are smeared by 0.1 eV, and their lifetimes, which would smooth peaks and dips, are left out.", "A reflectance is a flat surface's at normal incidence, and the colour is that of its mirror reflection in daylight. They and ε are means over polarisations. The film is free-standing and has that mean ε, and the sunlight is AM1.5G. The sphere is far smaller than the wavelength, and a value for a range is a mean over photon energy.", "r²SCAN puts the filled d bands of Cu too high, so any transitions from them begin too low, in a true metal by some tenths of an eV. r²SCAN misplaces the f levels of La, so the transitions from or to them are unreliable.", "The lowest plasmon is taken as the first energy at which ε₁ rises through zero with an ε₂ under 2, or under 5 if that zero is sharp. The strongest peak of energy loss can lie far higher. Over 8 eV ε₁ often grazes zero, so the plasmon can be many eV wide, and another zero could have counted. Its energy hasn't been tested against measurement."], "caution": "The crystal's structure or ground state is in some doubt; see the notes after the results.", "structure": {"cell": {"a": 3.719, "b": 17.085, "c": 5.38}, "sites": [["La", "4c", 0, 0.0708, 0.25], ["La", "4c", 0, 0.7835, 0.25], ["Cu", "4c", 0, 0.4241, 0.25]], "relaxed_in": "r²SCAN", "starting_structure": "a calculated one from the Alexandria database"}, "values": {"unscreened_plasma_energy_of_free_electrons_eV": 3.65, "least_unscreened_plasma_energy_over_polarisations_eV": 3.0, "polarisation_of_plasmon_and_onset": "along c", "lowest_plasmon_eV": 10.63, "interband_onset_eV": null, "reflectance_percent": {"450 nm": 58, "550 nm": 66, "633 nm": 68, "650 nm": 68}, "permittivity_at_633_nm": {"ε1": -13, "ε2": 21}, "interband_ε2": {"0.5 eV": 84, "0.75 eV": 55, "1 eV": 42, "1.25 eV": 34, "1.5 eV": 29, "2 eV": 19, "3 eV": 9.1, "5 eV": 5.9}, "plasmonic_quality_−ε1/ε2_at_633_nm": 0.61, "colour_CIELAB": {"L*": 85, "a*": 0, "b*": 7, "C*": 7}, "sunlight_absorbed_by_an_opaque_piece_percent": 34, "daylight_through_a_10_nm_film_percent": 26, "width_of_hyperbolic_range_eV": 0.0, "absorption_of_a_small_sphere_in_water_um2_per_um3": {"400 to 700 nm": 20, "700 to 1350 nm": 4.3}, "mean_interband_ε2_from_800_to_2500_nm": 46}, "ground_state": {"method": "r²SCAN", "program": "dft", "energy_above_hull_meV_per_atom": 71, "magnetic_order": "none"}, "notes_on_the_results": {"notes": ["The free electrons' plasma energy is 3.65 eV (3.7 along a, 3.0 along b and 4.1 along c). The plasmon is given for light polarised along c, where the crystal conducts best. With the transitions between bands, the lowest plasmon lies at 10.63 eV, where that polarisation's ε₁ rises through zero and ε₂, with the free electrons' part, is 0.54.", "For light polarised along c, the ε₂ of the transitions between bands is already over 1 at 0.3 eV, the lowest energy that is looked at, so no onset is given. A clear window, in which it stays under 1 just above the plasmon, is looked for only where the plasmon lies under 5 eV.", "The absorption of a small sphere of it in water has no strong, clear peak between 0.5 and 5 eV, but rises to 89 μm² per μm³ by 5 eV. The sphere's plasmon needs ε₁ near −3.5 and a small ε₂.", "The remaining notes are on the crystal's structure and ground state.", "The crystal lies 71 meV per atom above another structure of this formula, one built by analogy with a form of La₂Au, in space group Pnma."]}, "run_times": {"this_property": ["r²SCAN single point with independent-particle optics (6 atoms, 360 k-points, 180-point k-mesh for the optics, 138 bands, k·p interpolation between the k-points): 79 s on 4 vCPUs (AMD EPYC)."]}}